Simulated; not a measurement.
{"formula": "La2NiPtP2", "space_group": "P-6m2", "property": "electric field gradients and quadrupole couplings", "method": {"name": "r²SCAN", "program": "our DFT code", "known_error": "In our tests on 74 crystals, 83 quadrupole couplings of various elements lay typically 10% from the measured ones, and within 25% four times in five, though small ones can be far off."}, "notes": ["The gradients are for atoms at rest. Vzz is the tensor's principal value of largest size. A coupling is the size of eQVzz/h, for the isotope's tabulated quadrupole moment Q (Stone, IAEA, INDC(NDS)-0833, 2021). A site's number counts its element's sites in the structure's order.", "Spin–orbit coupling is left out, which can move the gradients at and beside Pt. In our tests it moved some heavy elements' by next to nothing, and Bi's in Bi₂Se₃ by over half.", "The gradient at Ni is less sure than the known error says. In our repeats of gradients over 0.3 × 10²¹ V/m² that passed our other checks, our DFT code's and VASP's sizes differed by over a quarter at 17 of 48 sites of Ni and 12 of 44 of Ir, against 4% of all others."], "caution": "Some of these results are doubtful; see the notes after them.", "values": {"sites": {"La": {"Vzz_1e21_V_per_m2": -4.88, "asymmetry": 0.0, "Vzz_axis": "along c", "isotope": "139La", "quadrupole_coupling_size_MHz": 24.3, "highest_NQR_line_MHz": 5.21}, "Ni": {"Vzz_1e21_V_per_m2": 8.02, "asymmetry": 0.0, "isotope": "61Ni", "quadrupole_coupling_size_MHz": 31.4, "highest_NQR_line_MHz": 15.7}, "Pt": {"Vzz_1e21_V_per_m2": null}, "P1": {"Vzz_1e21_V_per_m2": -4.1, "asymmetry": 0.0}, "P2": {"Vzz_1e21_V_per_m2": -2.97, "asymmetry": 0.0}}}, "structure": {"cell": {"a": 4.122, "c": 8.273}, "sites": [["La", "2g", 0, 0, 0.2424], ["Ni", "1c", "1/3", "2/3", 0], ["Pt", "1f", "2/3", "1/3", 0.5], ["P", "1d", "1/3", "2/3", 0.5], ["P", "1e", "2/3", "1/3", 0]], "relaxed_in": "r²SCAN", "starting_structure": "a calculated one from the Open Quantum Materials Database"}, "ground_state": {"method": "r²SCAN", "program": "our DFT code", "energy_above_hull_meV_per_atom": 17, "magnetic_order": "none"}, "notes_on_the_results": {"notes": ["In 10²¹ V/m², Vzz comes out as +44.3 (asymmetry 0.00) at Pt. That isn't given as a value, since it's what is left of large parts that cancel, on which our codes have disagreed.", "At Ni, P1 and P2, a coarser mesh of k-points may change the gradient by up to a quarter, or by 0.04 × 10²¹ V/m² where it is small."]}, "run_times": {"this_property": ["Our DFT code, r²SCAN single point with electric field gradients (6 atoms, 4,000 k-points): 16 s on 16 vCPUs (AMD EPYC).", "Our DFT code, r²SCAN single point with electric field gradients (6 atoms, 2,048 k-points): 34 s on 4 vCPUs (AMD EPYC).", "Together these used 6.5 vCPU-minutes."]}}